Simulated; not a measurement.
{"material": "amorphous SiO₂/largely crystalline HfO₂ with an oxide layer of 75% V and 25% Tc", "family": "dipole layers between amorphous silica and largely crystalline hafnia", "design": {"dopant": "Tc", "codopant": "V", "share": 75}, "added_cations_1e14_per_cm2": {"Tc": 1.81, "V": 5.44}, "method": "Learned potentials made this structure. NEP89 quenched the two films, and PET-MAD relaxed them, and then, with every mass set to 25 u, melted the middle of the stack at 5000 K, held it at 3200 K for 4.5 ps, cooled it to 1400 K in 9 ps and then to 100 K, and relaxed it. r²SCAN at 500 eV (PAW, Γ point, dipole correction) then relaxed it for up to 12 steps, towards 0.12 eV/Å. Atoms tagged 0 stayed where the potentials put them, and those tagged 2 moved as one body. The undoped stacks' and crystalline oxides' values were calculated beforehand in the DFT code, with the same PAW files. A threshold shift is the vacuum step of a blank, which is the same stack with a layer of HfO₂, less this stack's. In trials with Tc alone, no chain of bonds joined the silica to the hafnia in 8 of 11 cells. The shift of such a cell is that of two separate faces with the oxide between them, and not of a bonded gate stack.", "check_against_measurements": "This method missed its check: for six elements, differences between mean shifts were 0.32 V off, where 0.25 was allowed and predicting no change gives 0.44. That supports a large change's direction, and not its size. The other quantities are unchecked. No measured shift was compared for Tc. No measured shift was compared for V.", "limits": "There is no silicon channel, gate metal or fixed charge, and the layer was put at the interface by hand. The potentials have no explicit long-range electrostatics. PET-MAD's energies favour large dipoles more than r²SCAN's do, so it probably exaggerates differences between layers. The slab's free faces can set its gap. The melt's height is fixed by an assumed volume for each oxide, which the added thickness mostly repeats.", "note": "This is one small glass. Its step scatters from glass to glass by 0.6 to 1.2 V, depending on the layer, so only the mean of many is a prediction. A state's shares are as the DFT code divides it among the atoms, and another division would give other shares.", "zero_of_the_shifts": "The blank only adds HfO₂ to HfO₂, which should shift nothing, yet its vacuum step lies 0.26 ± 0.05 V from that of the stack with no layer, for an unknown cause. So the zero of these shifts is unsure by about that much, and those from the blank were mostly more negative than the measured ones. This layer's mean shift is negative from the blank and positive from the stack with no layer, so the calculation doesn't show which way it moves a threshold.", "r2SCAN": {"vacuum_step_hafnia_less_silica_eV": -1.466, "slab_gap_eV": 1.674, "highest_filled_state_shares": {"O": 0.95, "Si": 0.0, "Hf": 0.04, "V": 0.0, "Tc": 0.0}, "lowest_empty_state_shares": {"O": 0.49, "Si": 0.01, "Hf": 0.01, "V": 0.02, "Tc": 0.47}, "threshold_shift_V": -0.078, "largest_force_left_eV_per_angstrom": 0.056, "dopants": {"Tc": {"effective_coordination_number": 3.94, "oxygen_bond_angstrom": 1.715, "share_of_its_oxygens_on_Si": 0.12, "share_of_its_oxygens_on_Hf": 0.38}, "V": {"effective_coordination_number": 4.1, "oxygen_bond_angstrom": 1.757, "share_of_its_oxygens_on_Si": 0.12, "share_of_its_oxygens_on_Hf": 0.67}}, "Si_O_Si_bridges": 44, "oxygens_on_one_Si": 8, "O_O_bonds": 0}, "structure_from_the_learned_potentials": {"cell_angstrom": [10.5, 10.5, 31.0], "elements": "O Si Si Si O O O Si O O O O O O O Si O O Si Si O O Si O O Si O O Si O Si O Si O Si O O O Si O O O O O Si Si O O O Si O O O O Si O O Si O O O O O Si O Si O Si Si Si O O O O O Hf O Hf O O Hf Hf Hf Hf Hf O O O Hf O O O O Hf O Hf O O O O O O O O O O O O O Hf O Hf Hf O Hf Hf O O O O Hf Hf O O O Hf O O Hf O Hf Hf Hf O O O Hf O O O O Hf O O O V O O O V O V O O Tc Tc O O V O O O O O O O O V O O O O V O", "tags": "111010100110101011000100100011101000011111101111011010101000010100111010111121111111212121222221221212221222122122211111211122211122221122122121111111111111111111111111111111", "positions_angstrom": [[3.713, 10.211, 19.272], [7.348, 9.04, 10.723], [1.967, 7.304, 12.117], [6.634, 8.382, 7.726], [5.212, 3.016, 13.02], [3.826, 2.789, 9.04], [7.838, 10.447, 11.405], [9.465, 2.589, 8.493], [0.504, 2.255, 8.029], [10.124, 0.849, 20.596], [0.919, 7.846, 10.948], [0.215, 10.23, 7.987], [6.072, 8.778, 11.736], [9.564, 5.928, 6.306], [3.856, 0.747, 13.619], [0.152, 10.073, 6.351], [0.41, 3.333, 11.824], [6.969, 4.163, 11.516], [8.408, 1.641, 6.056], [4.251, 2.934, 7.501], [5.741, 6.997, 7.727], [1.575, 7.904, 13.553], [5.97, 5.375, 7.648], [7.142, 5.053, 6.584], [5.898, 6.546, 10.864], [5.689, 0.572, 6.318], [8.088, 7.968, 7.182], [10.138, 7.206, 8.616], [0.013, 1.915, 11.126], [1.739, 5.682, 12.204], [5.942, 4.974, 10.588], [8.391, 1.663, 7.691], [3.296, 3.511, 10.355], [6.766, 9.087, 9.168], [2.854, 0.858, 6.364], [1.548, 0.157, 5.692], [4.211, 0.313, 5.648], [1.116, 1.064, 10.23], [10.051, 7.234, 10.244], [7.58, 3.076, 17.227], [4.402, 4.57, 10.824], [8.354, 10.395, 14.119], [1.907, 4.285, 10.024], [4.683, 4.481, 7.201], [8.874, 10.209, 15.657], [5.167, 7.458, 11.982], [5.482, 6.806, 13.44], [9.327, 2.292, 10.068], [3.076, 2.492, 6.439], [6.752, 3.452, 12.952], [10.095, 5.649, 10.694], [6.43, 4.784, 9.084], [8.666, 8.012, 10.708], [9.149, 4.119, 8.097], [6.105, 5.883, 14.608], [2.651, 0.53, 7.974], [3.555, 7.62, 11.794], [9.586, 7.378, 7.083], [9.504, 0.503, 5.658], [8.792, 3.213, 5.658], [6.974, 1.133, 5.468], [3.172, 2.41, 11.536], [6.045, 9.573, 6.813], [3.794, 2.287, 13.023], [5.433, 1.809, 7.355], [8.686, 4.574, 6.603], [9.973, 1.002, 12.334], [8.416, 0.724, 12.724], [0.863, 4.757, 11.197], [1.196, 0.878, 8.608], [7.702, 2.159, 13.028], [10.424, 8.464, 6.186], [8.448, 2.562, 21.758], [0.338, 3.093, 19.783], [1.322, 2.576, 21.921], [8.378, 6.599, 20.182], [10.105, 1.189, 23.717], [3.014, 3.837, 21.403], [4.958, 7.749, 21.732], [1.332, 5.16, 21.739], [4.926, 1.309, 20.204], [10.124, 4.046, 21.453], [10.285, 9.448, 21.436], [6.644, 9.146, 21.335], [6.605, 4.968, 25.106], [4.768, 5.026, 21.652], [4.856, 8.92, 25.47], [4.841, 10.317, 21.602], [4.856, 7.552, 24.0], [5.389, 1.322, 18.086], [3.1, 3.717, 23.52], [6.604, 6.435, 23.711], [10.108, 3.717, 23.523], [10.104, 4.966, 25.108], [3.102, 1.188, 23.714], [6.938, 7.984, 17.377], [4.852, 3.67, 25.47], [1.357, 8.916, 25.472], [6.576, 5.521, 19.937], [10.104, 6.436, 23.715], [4.792, 2.555, 21.87], [1.357, 3.67, 25.482], [1.354, 0.859, 25.532], [8.354, 0.863, 25.531], [1.66, 10.416, 21.078], [8.351, 6.114, 25.529], [6.612, 3.715, 23.522], [4.856, 0.861, 25.524], [1.015, 6.486, 18.117], [4.855, 2.302, 23.999], [6.612, 8.965, 23.516], [1.254, 8.266, 15.436], [1.354, 7.551, 23.997], [1.353, 6.113, 25.529], [8.355, 7.553, 23.998], [1.314, 6.585, 20.237], [10.046, 5.46, 19.917], [3.06, 7.735, 19.93], [8.364, 10.255, 21.591], [1.408, 7.929, 21.895], [10.105, 10.213, 25.103], [3.174, 9.15, 21.339], [3.003, 5.232, 19.881], [5.075, 4.096, 17.682], [3.106, 6.437, 23.715], [6.607, 10.216, 25.102], [10.107, 8.966, 23.516], [6.694, 0.181, 19.972], [6.599, 4.057, 21.433], [8.143, 7.739, 21.848], [1.354, 2.304, 24.006], [8.357, 2.306, 24.004], [3.104, 10.213, 25.101], [8.36, 3.671, 25.481], [2.862, 6.826, 15.847], [10.109, 8.034, 20.071], [3.104, 4.965, 25.106], [6.608, 1.187, 23.712], [8.352, 5.1, 21.679], [4.856, 6.113, 25.532], [8.358, 8.92, 25.473], [4.695, 6.387, 20.162], [3.104, 8.965, 23.515], [10.5, 6.471, 15.841], [4.773, 5.089, 15.268], [1.152, 1.647, 20.052], [6.71, 6.768, 15.796], [10.209, 3.989, 17.233], [1.692, 10.285, 14.769], [10.178, 5.835, 17.345], [6.587, 2.609, 20.069], [2.684, 1.088, 14.96], [8.676, 1.572, 18.882], [4.597, 6.5, 17.935], [5.948, 2.705, 17.141], [3.764, 5.605, 16.673], [1.231, 2.165, 15.941], [2.382, 8.994, 17.1], [0.059, 2.211, 17.051], [3.519, 0.766, 16.439], [2.728, 2.774, 14.15], [2.628, 4.463, 17.062], [0.961, 1.273, 18.288], [2.99, 2.22, 20.024], [9.374, 1.166, 16.258], [6.792, 8.027, 19.484], [5.623, 2.36, 15.529], [8.117, 1.294, 20.349], [7.735, 9.576, 16.627], [5.102, 8.966, 17.21], [10.052, 9.129, 15.71], [7.004, 4.64, 14.063], [3.73, 9.874, 17.58], [8.645, 6.675, 17.922]]}, "structure_after_r2SCAN": {"cell_angstrom": [10.5, 10.5, 31.0], "elements": "O Si Si Si O O O Si O O O O O O O Si O O Si Si O O Si O O Si O O Si O Si O Si O Si O O O Si O O O O O Si Si O O O Si O O O O Si O O Si O O O O O Si O Si O Si Si Si O O O O O Hf O Hf O O Hf Hf Hf Hf Hf O O O Hf O O O O Hf O Hf O O O O O O O O O O O O O Hf O Hf Hf O Hf Hf O O O O Hf Hf O O O Hf O O Hf O Hf Hf Hf O O O Hf O O O O Hf O O O V O O O V O V O O Tc Tc O O V O O O O O O O O V O O O O V O", "tags": "111010100110101011000100100011101000011111101111011010101000010100111010111121111111212121222221221212221222122122211111211122211122221122122121111111111111111111111111111111", "positions_angstrom": [[3.478, 9.913, 19.106], [7.343, 9.01, 10.71], [1.96, 7.27, 12.054], [6.634, 8.382, 7.726], [5.216, 2.781, 12.995], [3.826, 2.789, 9.04], [7.837, 10.429, 11.344], [9.465, 2.589, 8.493], [0.504, 2.255, 8.029], [9.834, 0.48, 20.424], [0.91, 7.819, 10.903], [0.215, 10.23, 7.987], [6.075, 8.749, 11.734], [9.564, 5.928, 6.306], [3.67, 0.594, 13.453], [0.152, 10.073, 6.351], [0.405, 3.31, 11.822], [6.9, 4.089, 11.496], [8.408, 1.641, 6.056], [4.251, 2.934, 7.501], [5.741, 6.997, 7.727], [1.522, 7.836, 13.487], [5.97, 5.375, 7.648], [7.142, 5.053, 6.584], [5.898, 6.52, 10.858], [5.689, 0.572, 6.318], [8.088, 7.968, 7.182], [10.138, 7.206, 8.616], [0.006, 1.892, 11.122], [1.75, 5.649, 12.15], [5.911, 4.949, 10.578], [8.391, 1.663, 7.691], [3.266, 3.512, 10.338], [6.766, 9.087, 9.168], [2.854, 0.858, 6.364], [1.548, 0.157, 5.692], [4.211, 0.313, 5.648], [1.11, 1.048, 10.228], [10.031, 7.207, 10.232], [7.39, 3.006, 17.471], [4.366, 4.573, 10.824], [8.27, 10.282, 14.02], [1.87, 4.262, 9.984], [4.683, 4.481, 7.201], [8.71, 10.082, 15.576], [5.148, 7.439, 11.954], [5.417, 6.748, 13.403], [9.325, 2.287, 10.068], [3.076, 2.492, 6.439], [6.714, 3.341, 12.915], [10.071, 5.626, 10.693], [6.43, 4.784, 9.084], [8.652, 7.977, 10.707], [9.149, 4.119, 8.097], [5.949, 5.742, 14.541], [2.651, 0.53, 7.974], [3.541, 7.616, 11.747], [9.586, 7.378, 7.083], [9.504, 0.503, 5.658], [8.792, 3.213, 5.658], [6.974, 1.133, 5.468], [3.116, 2.417, 11.514], [6.045, 9.573, 6.813], [3.745, 2.171, 12.975], [5.433, 1.809, 7.355], [8.686, 4.574, 6.603], [9.976, 0.952, 12.317], [8.412, 0.671, 12.673], [0.841, 4.729, 11.172], [1.196, 0.878, 8.608], [7.746, 2.12, 12.983], [10.424, 8.464, 6.186], [8.19, 2.218, 21.634], [-0.047, 2.744, 19.665], [1.021, 2.216, 21.772], [8.098, 6.264, 20.056], [9.815, 0.833, 23.596], [2.731, 3.494, 21.281], [4.682, 7.404, 21.608], [1.056, 4.806, 21.624], [4.637, 0.977, 20.108], [9.82, 3.724, 21.343], [10.0, 9.094, 21.311], [6.351, 8.792, 21.241], [6.315, 4.612, 24.984], [4.476, 4.69, 21.536], [4.567, 8.564, 25.349], [4.518, 9.98, 21.502], [4.567, 7.196, 23.878], [5.204, 1.056, 17.995], [2.811, 3.361, 23.398], [6.315, 6.08, 23.59], [9.819, 3.361, 23.401], [9.815, 4.61, 24.987], [2.813, 0.832, 23.593], [6.824, 7.818, 17.289], [4.562, 3.315, 25.349], [1.068, 8.56, 25.35], [6.276, 5.18, 19.802], [9.814, 6.08, 23.594], [4.507, 2.224, 21.753], [1.067, 3.314, 25.361], [1.064, 0.503, 25.411], [8.065, 0.507, 25.41], [1.379, 10.071, 20.945], [8.062, 5.758, 25.408], [6.322, 3.359, 23.401], [4.566, 0.505, 25.403], [0.783, 6.214, 18.007], [4.566, 1.946, 23.877], [6.323, 8.609, 23.395], [1.063, 8.114, 15.346], [1.065, 7.195, 23.875], [1.064, 5.757, 25.408], [8.066, 7.197, 23.876], [1.036, 6.242, 20.128], [9.781, 5.149, 19.823], [2.789, 7.406, 19.818], [8.075, 9.915, 21.487], [1.108, 7.584, 21.772], [9.815, 9.857, 24.981], [2.878, 8.804, 21.244], [2.716, 4.881, 19.759], [4.776, 3.721, 17.331], [2.817, 6.081, 23.594], [6.318, 9.861, 24.98], [9.817, 8.61, 23.394], [6.363, -0.181, 19.901], [6.311, 3.723, 21.319], [7.874, 7.393, 21.727], [1.064, 1.948, 23.885], [8.067, 1.95, 23.882], [2.814, 9.857, 24.98], [8.07, 3.315, 25.359], [2.587, 6.553, 15.716], [9.823, 7.723, 19.933], [2.814, 4.61, 24.985], [6.319, 0.832, 23.59], [8.052, 4.768, 21.554], [4.567, 5.757, 25.411], [8.069, 8.564, 25.351], [4.397, 6.036, 20.044], [2.814, 8.609, 23.393], [10.298, 6.328, 15.688], [4.575, 4.928, 15.064], [0.834, 1.332, 19.967], [6.519, 6.565, 15.78], [10.041, 3.799, 17.057], [1.516, 10.151, 14.656], [9.967, 5.624, 17.165], [6.322, 2.247, 19.988], [2.549, 0.917, 14.838], [8.292, 1.031, 18.745], [4.258, 6.13, 17.809], [5.873, 2.413, 17.076], [3.5, 5.313, 16.473], [1.086, 1.974, 15.757], [2.229, 8.776, 16.943], [-0.062, 2.03, 16.899], [3.414, 0.548, 16.285], [2.755, 2.666, 14.159], [2.358, 4.182, 16.873], [0.737, 1.052, 18.127], [2.701, 1.892, 19.907], [9.169, 1.053, 16.171], [6.582, 7.72, 19.364], [5.924, 1.953, 15.463], [7.812, 0.913, 20.251], [7.549, 9.433, 16.507], [4.948, 8.692, 17.1], [9.893, 9.01, 15.669], [6.9, 4.528, 14.035], [3.589, 9.64, 17.426], [8.452, 6.425, 17.798]]}, "run_times": ["melt and quench of 2 cells with the learned potential PET-MAD, 64 runs (174 atoms): 2,580 to 5,944 s each on 4 vCPUs (AMD EPYC, Intel Xeon).", "r²SCAN relaxation, 127 runs (174 atoms): 127 to 1,290 s each on 16 vCPUs (AMD EPYC, Intel Xeon).", "HSE06 single point, 4 runs (174 atoms): 1,443 to 2,003 s each on 16 vCPUs (Intel Xeon)."]}